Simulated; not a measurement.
{"formula": "Tl6SI2Cl2", "space_group": "C2/m", "property": "Bader charges", "method": {"name": "r²SCAN+rVV10, with Bader's analysis of the density", "program": "our DFT code", "known_error": "In our tests on over 100 crystals, our DFT code's and VASP's mean charges of an element differed by 0.01 e in the median, and by about 0.3 e at most, in perchlorates, where our DFT code's match a calculation with all the electrons."}, "notes": ["Sites are numbered by element in the order of the structure's list, and are given only where an element's atoms differ by 0.05 e or more.", "A Bader charge is not an oxidation state: in a salt it's usually smaller, and in an alloy it also counts how the atoms share the space.", "Our own script averages the atoms' charges, and gives any maximum of the density on a bond between two like atoms of a non-metal or metalloid to those atoms.", "The values leave out spin–orbit coupling.", "The remaining notes are on the crystal's structure and ground state.", "Without spin–orbit coupling, the gap in r²SCAN+rVV10 of a halide of Tl or Pb is typically about 10% too narrow.", "With spin–orbit coupling a gap in r²SCAN+rVV10 is usually too narrow, so it needn't be nearer the real one than the gap without."], "structure": {"cell": {"a": 6.882, "b": 14.196, "c": 8.287, "beta": 114.74}, "sites": [["Tl", "4i", 0.2693, 0, 0.8167], ["Tl", "8j", 0.1926, 0.3585, 0.7516], ["S", "2a", 0, 0, 0], ["I", "4h", 0, 0.1513, 0.5], ["Cl", "4g", 0, 0.2839, 0]], "relaxed_in": "r²SCAN+rVV10", "starting_structure": "a calculated one from the Alexandria database"}, "values": {"mean_charges_e": {"Tl": 0.59, "S": -0.99, "I": -0.56, "Cl": -0.7}, "charges_of_unlike_sites_e": {"Tl1": 0.53, "Tl2": 0.61}, "mean_basin_volumes_Å3": {"Tl": 31.6, "S": 29.1, "I": 45.2, "Cl": 29.2}}, "ground_state": {"method": "r²SCAN+rVV10", "program": "our DFT code", "energy_above_hull_meV_per_atom": 52, "magnetic_order": "none"}, "run_times": {"this_property": ["Our DFT code, r²SCAN+rVV10 single point with Bader charges (11 atoms, 108 k-points): 18 s on 16 vCPUs (Intel Xeon)."]}}